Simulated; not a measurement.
{"formula": "SrLaAgTeS2", "space_group": "Cmcm", "property": "effective masses", "method": {"name": "r²SCAN+rVV10 without spin–orbit coupling or phonons, as the bare bands' conductivity masses, averaged over each edge's carriers at 300 K", "program": "The DFT code and BoltzTraP2 26.3.1", "known_error": "In our tests against HSE06 with spin–orbit coupling, r²SCAN's mean masses were 8% off for the electrons of 12 semiconductors and 13% off for the holes of nine, which were mostly too light."}, "notes": ["A carrier's mass is the harmonic mean over directions.", "The distance to the next band is the least at one k-point, among the states within 0.1 eV of the edge.", "Spin–orbit coupling on its heavy atoms can change the masses markedly.", "Coordinates of k are in the reciprocal axes of the conventional cell.", "The remaining notes are on the crystal's structure and ground state.", "r²SCAN+rVV10 puts Cu's and Ag's filled d levels too high, so such a compound's gap is typically 0.6 to 1.1 eV too narrow, and can close."], "values": {"electron_mass_mₑ": 0.97, "electron_masses_by_direction_mₑ": {"along a": 0.51, "along c": 1.2, "along b": 3.1}, "electron_density_of_states_mass_mₑ": 1.5, "effective_density_of_conduction_states_at_300_K_per_cm3": 4.8e+19, "conduction_bottom_at": "zone-boundary point k = (0, 1, 0)", "distance_to_the_next_conduction_band_eV": 0.16, "hole_mass_mₑ": 0.63, "hole_masses_by_direction_mₑ": {"along a": 0.24, "along c": 1.8, "along b": 12}, "hole_density_of_states_mass_mₑ": 1.5, "effective_density_of_valence_states_at_300_K_per_cm3": 4.5e+19, "valence_top_at": "zone-boundary point k = (0, 1, 0)", "distance_to_the_next_valence_band_eV": 0.07}, "structure": {"cell": {"a": 4.2, "b": 14.276, "c": 11.504}, "sites": [["Ag", "4c", 0, 0.4872, 0.25], ["Sr", "4c", 0, 0.7898, 0.25], ["La", "4a", 0, 0, 0], ["Te", "4c", 0, 0.1123, 0.25], ["S", "8f", 0, 0.3748, 0.0802]], "relaxed_in": "r²SCAN+rVV10", "starting_structure": "a calculated one from the Open Quantum Materials Database"}, "ground_state": {"method": "r²SCAN+rVV10", "program": "dft", "energy_above_hull_meV_per_atom": 128, "magnetic_order": "none"}, "run_times": {"this_property": ["r²SCAN+rVV10 single point with band energies, 5 runs (12 atoms, 24 k-points): from 9 s (bands at 40 k-points) to 26 s (bands at 320 k-points) on 16 vCPUs, summing to 86 s.", "r²SCAN+rVV10 single point with band energies (12 atoms, 24 k-points, bands at 1 k-point): 9 s on 4 vCPUs (AMD EPYC).", "BoltzTraP2, band interpolation and Boltzmann transport (12 atoms, 5 bands, 351 irreducible k-points): 4 s on 4 vCPUs (AMD EPYC).", "Together these used 24 vCPU-minutes."]}}